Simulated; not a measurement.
{"formula": "CaCuScTe3", "space_group": "Pnma", "property": "effective masses", "method": {"name": "r²SCAN+rVV10 without spin–orbit coupling or phonons, as the bare bands' conductivity masses, averaged over each edge's carriers at 300 K", "program": "The DFT code and BoltzTraP2 26.3.1", "known_error": "In our tests against HSE06 with spin–orbit coupling, r²SCAN's mean masses were 8% off for the electrons of 12 semiconductors and 13% off for the holes of nine, which were mostly too light."}, "notes": ["A carrier's mass is the harmonic mean over directions.", "The distance to the next band is the least at one k-point, among the states within 0.1 eV of the edge.", "Spin–orbit coupling on its heavy atoms can change the masses markedly.", "The remaining notes are on the crystal's structure and ground state.", "r²SCAN+rVV10 puts Cu's and Ag's filled d levels too high, so such a compound's gap is typically 0.6 to 1.1 eV too narrow, and can close.", "With spin–orbit coupling a gap in r²SCAN+rVV10 is usually too narrow, so it needn't be nearer the real one than the gap without."], "caution": "The crystal's structure or ground state is in some doubt; see the notes after the results.", "structure": {"cell": {"a": 13.859, "b": 4.132, "c": 11.193}, "sites": [["Ca", "4c", 0.2145, 0.25, 0.0517], ["Cu", "4c", 0.4939, 0.25, 0.5789], ["Sc", "4c", 0.0086, 0.25, 0.329], ["Te", "4c", 0.1117, 0.25, 0.56], ["Te", "4c", 0.3595, 0.25, 0.7486], ["Te", "4c", 0.3891, 0.25, 0.3803]], "relaxed_in": "r²SCAN+rVV10", "starting_structure": "a calculated one from the Open Quantum Materials Database"}, "values": {"electron_mass_mₑ": 0.68, "electron_masses_by_direction_mₑ": {"along b": 0.31, "along a": 1.2, "along c": 3.1}, "electron_density_of_states_mass_mₑ": 0.97, "effective_density_of_conduction_states_at_300_K_per_cm3": 2.4e+19, "conduction_bottom_at": "Γ", "distance_to_the_next_conduction_band_eV": 0.0, "hole_mass_mₑ": 0.47, "hole_masses_by_direction_mₑ": {"along b": 0.2, "along c": 1.1, "along a": 2.3}, "hole_density_of_states_mass_mₑ": 0.71, "effective_density_of_valence_states_at_300_K_per_cm3": 1.5e+19, "valence_top_at": "Γ", "distance_to_the_next_valence_band_eV": 0.0}, "ground_state": {"method": "r²SCAN+rVV10", "program": "dft", "energy_above_hull_meV_per_atom": 5, "magnetic_order": "none"}, "notes_on_the_results": {"notes": ["The remaining notes are on the crystal's structure and ground state.", "The ground state's band edges weren't searched for again with spin–orbit coupling, so its gap with that may be too wide."]}, "run_times": {"this_property": ["r²SCAN+rVV10 single point with band energies, 6 runs (24 atoms, 40 k-points): from 29 s (bands at 74 k-points) to 1.9 min (bands at 320 k-points) on 16 vCPUs, summing to 6.7 min.", "BoltzTraP2, band interpolation and Boltzmann transport (24 atoms, 9 bands, 503 irreducible k-points): 7 s on 4 vCPUs (Intel Xeon).", "Together these used 1.8 vCPU-hours."]}}